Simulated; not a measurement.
{"formula": "La2Ni2In", "space_group": "P4/mbm", "property": "Bader charges", "method": {"name": "r²SCAN, with Bader's analysis of the density", "program": "our DFT code", "known_error": "In our tests on over 100 crystals, our DFT code's and VASP's mean charges of an element differed by 0.01 e in the median, and by about 0.3 e at most, in perchlorates, where our DFT code's match a calculation with all the electrons."}, "notes": ["A Bader charge is not an oxidation state: in a salt it's usually smaller, and in an alloy it also counts how the atoms share the space.", "Our own script averages the atoms' charges, and gives any maximum of the density on a bond between two like atoms of a non-metal or metalloid to those atoms.", "Electrons between the atoms, as in an electride, count as an atom's unless the density has a maximum there.", "The remaining notes are on the crystal's structure and ground state.", "A real form can lie above another if it is made at high pressure or temperature. DFT can also misrank two forms, as r²SCAN puts rutile above anatase, and hcp Co above bcc."], "values": {"mean_charges_e": {"La": 1.26, "Ni": -0.94, "In": -0.64}, "mean_basin_volumes_Å3": {"La": 22.6, "Ni": 19.7, "In": 28.3}}, "structure": {"cell": {"a": 7.615, "c": 3.889}, "sites": [["La", "4g", 0.178, 0.678, 0], ["Ni", "4h", 0.3835, 0.8835, 0.5], ["In", "2b", 0, 0, 0.5]], "relaxed_in": "r²SCAN", "starting_structure": "a calculated one from the Materials Project"}, "ground_state": {"method": "r²SCAN", "program": "our DFT code", "energy_above_hull_meV_per_atom": 16, "magnetic_order": "none"}, "notes_on_the_results": {"notes": ["The remaining notes are on the crystal's structure and ground state.", "The crystal lies 16 meV per atom above another structure of this formula, one built by analogy with a form of Sm₂Ni₂In, in space group Cmmm."]}, "run_times": {"this_property": ["Our DFT code, r²SCAN single point with Bader charges (10 atoms, 400 k-points): 34 s on 4 vCPUs (AMD EPYC)."]}}